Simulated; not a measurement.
{"formula": "K2Cu3US5", "space_group": "Cmcm", "property": "lattice thermal conductivity", "of": {"temperature_K": 300}, "method": {"name": "the phonons' Boltzmann equation with three-phonon, four-phonon and isotope scattering but none by electrons or spins, and wave-like tunnelling between branches, on forces from r²SCAN", "program": "The DFT code, phono3py 4.13 and FourPhonon 1.3, with our own scripts for the force constants", "known_error": "In our test on six metals, against the lattice's part in published calculations that have the electrons' scattering, three came within 15% and three were about 2 to 4 times too high, and four carbides and nitrides that we checked for their high values were 4 to 9 times too high."}, "notes": ["The conductivity is a mean over directions, for the perfect lattice as it is at 0 K, whether or not that survives to this temperature.", "The force constants were fitted to the forces in 30 randomly displaced supercells, without the long-range forces of Born charges, which need a gap.", "The forces are those of the antiferromagnetic state that was calculated, at 0 K. Heat that the spins carry is left out, and so is their scattering of phonons. That scattering would lower the lattice's part, above all where the spins are disordered.", "In r²SCAN the crystal has no gap, or one of under 0.1 eV. Heat that electrons carry, which is most of a good metal's, is left out, and so is their scattering of phonons. In our test, InAs, InSb and black phosphorus, whose calculated gaps are under 0.1 eV, came within 13% of their measured conductivities. Cu, TiC and θ-TaN came within 15% of the lattice's part in published calculations that have that scattering, but W was 4 times as high. Al was about 2 to 3.5 times as high as published even without it. TiN, HfN, TaC and NbC, which were checked for their high values, were 4 to 9 times as high as published lattice parts.", "The strongest bonds set the cubic forces' share, which says little of a loosely held atom.", "The carriers' medians are weighted by the heat that each mode carries, and that of the free path needn't be the product of the other two. These medians follow whichever modes still carry the heat, so more scattering can raise them.", "The carriers' speed along a direction is only its part that way, and the figures that name no direction are of the mean.", "Branches are counted from the lowest at each wavevector.", "The phonons' mesh has 270 wavevectors, and a listed mode's share of the heat is that of all its equivalent wavevectors together. The modes nearest Γ also stand for the longer waves that the mesh misses, so their shares, and those of the lowest frequencies, depend on the mesh. The four-phonon rates are sampled at random, so the lifetime and share of a mode that is scattered mostly that way can be far off.", "Tunnelling between branches is in the conductivity, and is left out of the shares of the heat and of the medians.", "An element's sites are numbered in the order in which the structure lists them.", "The heat capacity and the diffusivity too are the vibrations' alone.", "The supercells' electrons are smeared by 0.2 eV, which weakens any anomaly that comes from the Fermi surface.", "Wavevectors q are in the reciprocal axes of the conventional cell.", "The vibrations are calculated without spin–orbit coupling, which can shift them with such heavy atoms.", "The remaining notes are on the crystal's structure and ground state.", "A partly filled 5f shell has several states in r²SCAN, and a calculation can end in one that is up to 0.1 eV per atom above the lowest, with another gap and another ranking of the magnetic orders.", "The ground state's moments on uranium are the spins alone, without the orbital moments that spin–orbit coupling brings. The real moments on uranium, and their order, may be quite different, or they may vanish.", "r²SCAN puts the filled 5f levels of uranium too high and the empty ones too low, which can close a gap.", "r²SCAN can give a metal moments that are too large, or that the real one lacks, and can choose the wrong order."], "caution": "The crystal's structure or ground state is in some doubt; see the notes after the results.", "values": {"conductivity_W_per_m_K": 1.4, "conductivity_by_axis_W_per_m_K": {"a": 2.6, "b": 0.71, "c": 1.0}, "isotopically_pure_conductivity_W_per_m_K": 1.5, "conductivity_in_100_nm_grains_W_per_m_K": 1.2, "conductivity_by_axis_within_one_100_nm_grain_W_per_m_K": {"a": 2.2, "b": 0.51, "c": 0.85}, "frequency_below_which_heat_is_carried_in_100_nm_grains_cm-1": {"50%": 50, "90%": 84}, "percent_of_heat_by_the_lowest_three_branches_in_100_nm_grains": 43, "lattice_thermal_diffusivity_mm2_per_s": 0.82, "isochoric_heat_capacity_MJ_per_m3_K": 1.77, "heat_carriers": {"median_free_path_nm": 14, "median_speed_km_per_s": 1.8, "median_lifetime_ps": 8.7, "percent_of_heat_capacity_that_carries_half_the_heat": 1.5}, "heat_carriers_along_the_best_direction": {"median_speed_km_per_s": 1.5, "median_lifetime_ps": 8.1, "percent_of_heat_capacity_that_carries_half_the_heat": 1.6}, "heat_carriers_along_the_worst_direction": {"median_speed_km_per_s": 1.4, "median_lifetime_ps": 18, "percent_of_heat_capacity_that_carries_half_the_heat": 0.16}, "frequency_below_which_heat_is_carried_cm-1": {"50%": 48, "90%": 78}, "percent_of_heat_by_frequency_cm-1": {"0 to 40": 43, "40 to 60": 30, "60 to 80": 18, "80 to 100": 4, "100 to 120": 2, "over 120": 3}, "percent_of_heat_by_branch": {"1": 15, "2": 17, "3": 15, "4": 13, "5": 15, "6": 6, "7 to 66": 19}, "modes_that_carry_the_most_heat": [{"branch": 3, "at": "q = (1/15, 0, 0)", "equivalent_wavevectors": 2, "frequency_cm-1": 26, "speed_km_per_s": 4.6, "lifetime_ps": 26, "percent_of_heat": 3.9}, {"branch": 3, "at": "q = (0, 1/3, 0)", "equivalent_wavevectors": 2, "frequency_cm-1": 25, "speed_km_per_s": 2.9, "lifetime_ps": 35, "percent_of_heat": 3.4}, {"branch": 5, "at": "q = (0, 0, 1/3)", "equivalent_wavevectors": 2, "frequency_cm-1": 27, "speed_km_per_s": 4.0, "lifetime_ps": 20, "percent_of_heat": 2.7}, {"branch": 2, "at": "q = (1/15, 1/3, 0)", "equivalent_wavevectors": 4, "frequency_cm-1": 21, "speed_km_per_s": 2.1, "lifetime_ps": 32, "percent_of_heat": 2.4}, {"branch": 2, "at": "q = (0, 1/3, 1/3)", "equivalent_wavevectors": 4, "frequency_cm-1": 21, "speed_km_per_s": 2.0, "lifetime_ps": 28, "percent_of_heat": 1.9}, {"branch": 4, "at": "q = (1/15, 1/3, 0)", "equivalent_wavevectors": 4, "frequency_cm-1": 34, "speed_km_per_s": 3.5, "lifetime_ps": 8.9, "percent_of_heat": 1.8}, {"branch": 1, "at": "q = (1/15, 1/3, 1/3)", "equivalent_wavevectors": 8, "frequency_cm-1": 23, "speed_km_per_s": 1.8, "lifetime_ps": 18, "percent_of_heat": 1.8}, {"branch": 5, "at": "q = (1/15, 1/3, 1/3)", "equivalent_wavevectors": 8, "frequency_cm-1": 39, "speed_km_per_s": 2.8, "lifetime_ps": 7.6, "percent_of_heat": 1.7}], "heat_capacity_weighted_anharmonic_linewidth_percent_of_frequency": 3.5, "cubic_forces_at_classical_thermal_displacements_percent_of_harmonic": 23, "four_phonon_percent_of_heat_carrying_phonons_scattering": 18, "tunnelling_percent_of_conductivity": 9}, "structure": {"cell": {"a": 3.927, "b": 13.953, "c": 17.661}, "sites": [["K", "8f", 0, 0.264, 0.1322], ["Cu", "4c", 0, 0.0531, 0.25], ["Cu", "8f", 0, 0.4593, 0.6454], ["U", "4a", 0, 0, 0], ["S", "4c", 0, 0.6442, 0.25], ["S", "8f", 0, 0.0534, 0.6435], ["S", "8f", 0, 0.3751, 0.5324]], "relaxed_in": "r²SCAN", "starting_structure": "a measured one from the Crystallography Open Database"}, "ground_state": {"method": "r²SCAN", "program": "dft", "energy_above_hull_meV_per_atom": 0, "magnetic_order": "antiferromagnetic", "kind_of_order_is_decided_in_this_method": false}, "notes_on_the_results": {"notes": ["The conductivity would be 27% higher without four-phonon scattering, and 1% lower in the relaxation-time approximation.", "Our own correction for the longest sound waves, which phono3py's mesh samples poorly, gives 10% of the conductivity.", "The grains' walls are taken to scatter every phonon. The conductivity in grains includes 0.14 W/(m K) of tunnelling, which was calculated again with the walls' scattering added to the modes' widths. The values by axis within one grain include tunnelling.", "Tunnelling isn't calculated again for the mean values without four-phonon scattering and with one isotope of each element, but is held at 0.14 W/(m K).", "By the fitted force constants, the lowest optical mode at Γ is 28 cm⁻¹, moving the atoms mostly along b, with 52% of its kinetic energy on U, 21% on S (13% on S3), 14% on Cu (14% on Cu2) and 13% on K; and the lowest mode of the waves that double the cell, at q = (0, 0, 1/2), is 17 cm⁻¹, moving the atoms mostly along b, with 39% of its kinetic energy on U, 26% on Cu (18% on Cu2), 24% on S (10% on S3) and 12% on K. Under 40 cm⁻¹ the fit can be off by tens of cm⁻¹, and can hide a weak instability. A mode can be low because its atoms are heavy, so these shares needn't show which atom is held most loosely.", "A separate calculation of its harmonic spectrum, by frozen waves, found no imaginary mode at its own wavevectors.", "The remaining notes are on the crystal's structure and ground state.", "The magnetic order is undecided, since the lowest states are too close to rank with confidence."]}, "run_times": {"this_property": ["Drawing of randomly displaced supercells: 2 s on 4 vCPUs (AMD EPYC).", "r²SCAN single point, 31 runs (spin-polarised): from 3.9 min (176 atoms, 2×2×2 k-mesh) to 41 min (220 atoms, 2×2×2 k-mesh) on 16 vCPUs, summing to 6.2 h.", "r²SCAN single point, 5 runs (spin-polarised): from 5.8 min (176 atoms, 2×2×2 k-mesh) to 19 min (220 atoms, 12 k-points) on 32 vCPUs (Intel Xeon), summing to 58 min.", "phono3py and FourPhonon, phonon Boltzmann transport with three-phonon scattering and randomly sampled four-phonon processes, after a fit of force constants to given forces (22 atoms, 270 three-phonon q-points): 3.6 min on 16 vCPUs (AMD EPYC).", "Together these used 132 vCPU-hours."]}}